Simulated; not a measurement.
{"formula": "CsB3O5", "space_group": "P2_12_12_1", "property": "relaxed structure and ground state", "method": {"name": "B3LYP", "program": "dft", "in_general": "The crystal is relaxed with density functional theory in a plane-wave PAW code, using B3LYP, a hybrid functional that was fitted to molecules, with a fifth of exact exchange, with spin. DFT starts from a learned potential's guess (PET-MAD or PET-OMat) where that lies near the starting structure, and from the starting structure too where the guess goes far. A few collinear magnetic orders are tried wherever a moment survives, and the relaxation keeps the starting symmetry unless such an order lowers it. All this is at 0 K, for perfectly ordered crystals, without zero-point energy, spin–orbit coupling, a Hubbard U or long-range dispersion forces. Here r²SCAN relaxes each crystal first and searches its magnetic orders. B3LYP then relaxes it again on a coarser k-mesh, and its energy is corrected to the usual mesh by the change that r²SCAN shows between the two. In HSE06, where we tested it, that leaves an error of about 2 meV per atom in an insulator, and up to 20 in a metal. Where both functionals give a crystal no moments and a gap of over 0.15 eV, and r²SCAN shows that the coarser mesh displaces its structure, that is corrected in the same way."}, "structure": {"cell": {"a": 6.093, "b": 8.535, "c": 10.055}, "sites": [["Cs", "4a", 0.0082, 0.238, 0.1377], ["B", "4a", 0.0284, 0.9305, 0.8034], ["B", "4a", 0.0541, 0.151, 0.641], ["B", "4a", 0.2474, 0.628, 0.0334], ["O", "4a", 0.0583, 0.7753, 0.7831], ["O", "4a", 0.1055, 0.5663, 0.9439], ["O", "4a", 0.1272, 0.4818, 0.6045], ["O", "4a", 0.1502, 0.0357, 0.7327], ["O", "4a", 0.2331, 0.2173, 0.5607]], "relaxed_in": "B3LYP", "starting_structure": "a measured one from the Crystallography Open Database", "before_relaxation": {"space_group": "P2_12_12_1", "cell": {"a": 6.213, "b": 8.521, "c": 9.17}, "sites": [["Cs", "4a", 0.0196, 0.2412, 0.1293], ["B", "4a", 0.0288, 0.9247, 0.8051], ["B", "4a", 0.0755, 0.149, 0.6477], ["B", "4a", 0.2342, 0.629, 0.0306], ["O", "4a", 0.0376, 0.772, 0.7672], ["O", "4a", 0.0857, 0.5656, 0.9435], ["O", "4a", 0.127, 0.4786, 0.5974], ["O", "4a", 0.1679, 0.0306, 0.7449], ["O", "4a", 0.248, 0.2147, 0.5589]]}}, "values": {"volume_Å3_per_atom": 14.53, "density_g_per_cm3": 3.12, "formation_energy_eV_per_atom": -2.637, "band_gap_eV": 7.1, "least_direct_gap_eV": 7.17, "magnetic_order": "none"}, "measured": ["Measured at an unlisted temperature: a = 6.213 Å, b = 8.521 Å and c = 9.170 Å (Krogh-Moe, Acta Crystallographica B, 1974; COD 2105428). The relaxed volume is 7.7% larger. In the measured cell, the relaxed fractional coordinates put every atom within 0.20 Å of its measured place."], "notes_on_the_results": {"notes": ["Relaxed CsB₃O₅: space group P2_12_12_1, 36 atoms in the primitive cell, 14.53 Å³ per atom, 3.12 g/cm³", "Neighbours: Cs has 9 O at 3.02 to 3.75 Å [1 more O at 3.95 Å]. B1 and B3 have 3 O at 1.35 to 1.41 Å. B2 has 4 O (2 at 1.47 and 2 at 1.48 Å). O1 has 2 B at 1.35 and 1.48 Å (124° apart) and 1 Cs at 3.02 Å. O2 and O3 have 2 B at 1.35 to 1.48 Å (120 to 128° apart) and 2 Cs at 3.28 to 3.67 Å. O4 has 2 B at 1.36 and 1.47 Å (123° apart) and 2 Cs at 3.19 and 3.27 Å. O5 has 2 B at 1.35 and 1.47 Å (124° apart) and 1 Cs at 3.49 Å. The shortest Cs–B distance is 3.58 Å.", "Formation energy: −2.637 eV per atom, from bcc Cs (space group Im-3m), α-rhombohedral B (space group R-3m) and O₂ molecules.", "Magnetism: no moments.", "r²SCAN had relaxed the crystal to 13.67 Å³ per atom.", "Band gap (B3LYP): 7.10 eV, indirect, from a point near k = (0, 0.39, 0) to Γ. At their nearest, the two edges' k-points lie 0.29 Å⁻¹ apart. The least direct gap is 7.17 eV, at Γ. On this structure r²SCAN's gap is 5.78 eV, and its least direct gap is 5.86 eV. Here k is in the reciprocal axes of the conventional cell."]}, "run_times": {"this_calculation": ["The learned potential PET-MAD, first guess at the structure, which DFT may not use (36 atoms): 16 s on 4 vCPUs (Intel Xeon).", "r²SCAN single point, 3 runs (36 atoms): from 14 s to 18 s (both of those: 72 k-points) on 16 vCPUs (AMD EPYC), summing to 47 s.", "r²SCAN single point (36 atoms, 8 k-points): 16 s on 4 vCPUs (Intel Xeon).", "r²SCAN relaxation (36 atoms, 24 k-points, 9 steps): 35 s on 16 vCPUs (Intel Xeon).", "B3LYP relaxation (36 atoms, 8 k-points, 8 steps): 52 s on 16 vCPUs (AMD EPYC).", "r²SCAN single point with band energies, 3 runs (36 atoms, 24 k-points): from 7 s (bands at 8 k-points) to 15 s (bands at 47 k-points) on 16 vCPUs (AMD EPYC), summing to 35 s.", "B3LYP single point with band energies (36 atoms, 12 k-points, bands at 1 k-point): 24 s on 16 vCPUs (AMD EPYC).", "Together these used 54 vCPU-minutes."]}}